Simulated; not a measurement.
{"step": "IrCl(CO)3* + Al* → Ir(CO)3* + AlCl*", "covered_by": "Al*, 12 in the cell, or 11.6 a nm²", "face": "Ir(111)", "about": "Part of a network of reactions for the thermal atomic layer deposition of Ir on itself. The slab was cut from the crystal at rev-vdW-DF2's lattice (a = 3.859 Å), and is 11.1 Å thick, with its lowest 67% of atoms held. In rev-vdW-DF2's tests of this slab with Cl, CO and an adatom, a finer k-mesh than the energies' moved an energy of adsorption by up to 0.02 eV (1.0%), a wider cell (where the site was the same) by 0.05 eV (2.3%), and more held layers by 0.06 eV (2.9%), where the percentages are of those energies' mean size.", "method": "Plane-wave PAW DFT in our DFT code. rev-vdW-DF2 made the structures and vibrations, from starts that learned potentials proposed, and r²SCAN+rVV10, optB88-vdW and RPBE are single points on those structures. optB88-vdW is close kin to rev-vdW-DF2, so their agreement shows little. RPBE has no dispersion, so it binds large fragments too weakly, to the slab and to each other. A star marks what is adsorbed. Energies are electronic, with no zero-point energy unless they say so. PET-MAD ran with D3 dispersion. The slab is Ir96, with its lowest 64 atoms held, in a cell of 1.03 nm² by 32.5 Å, with a dipole correction. Its k-mesh is 2×2 shifted for structures and 3×3 shifted for energies, which are extrapolated from a Gaussian smearing of 0.2 eV. Each energy had a search for lower electronic states. rev-vdW-DF2's also tested for a magnet, and the other methods have spin only where it found one. In a bond or a structure the slab's atoms are marked (s) and the layer's (l), and z is from the slab's highest atom under the layer alone. Atoms count as bonded within 1.22 times the sum of their covalent radii plus 0.1 Å, and hollows of different stacking aren't told apart. Wavenumbers are with the slab held still, so by the reduced mass the stretch of a bond to one of its atoms is too low, by up to about half where that atom is much the lighter. The layer is held still too, so the stretch of a heavy atom's bond to one of its light atoms can be several times too low. The layer serves as the surface. Its atoms stay near their places in the lowest arrangement found in which all touch the slab, and none of the slab's moves by over about 1.8 Å. Each energy is taken against that layer alone. Whatever the equation names is added to the whole layer. Whether such a layer would form, or last at a process's temperature, isn't tested here. Each reactant and product is at its lowest found, in a cell of its own with the whole layer. But IrCl(CO)3* was sought by landing the free molecule, so a lower form may lie behind a barrier. A path may pass through such a form, and the values still count from the given one.", "the_layer_alone_in_rev-vdW-DF2": {"copies_by_their_bonds": {"Al to 3 Ir": 12}, "contacts_of_bonding_length_between_copies": {"Al–Al": 24}}, "search": "The learned potential PET-MAD began 36 scans and 80 guesses with the bonds half made, and refined the lowest. DFT tried 1 of its lowest paths, and a lower one may exist. Moves between sites are taken to be faster than the step.", "known_errors": ["Against 15 barriers of small molecules on Ru, Rh, Ir and NiAl, derived from measurements (three are those of functionals that match molecular beams, one of them RPBE), the mean absolute error was 0.41 eV (46% of the mean size) in rev-vdW-DF2, 0.50 (55%) in r²SCAN+rVV10, 0.35 (39%) in optB88-vdW and 0.16 (18%) in RPBE. On average rev-vdW-DF2 put the 7 from the gas 0.56 eV (77%) too low, the 5 splittings on the surface 0.29 eV (31%) too low and the 3 recombinations 0.28 eV (22%) too high. In rev-vdW-DF2, 29 differences between them of over 0.2 eV (0.87 on average) were 58% off, and 86% had the right sign. So rev-vdW-DF2 missed our pass mark (0.2 eV and 25%, with differences under 50% off and 85% right in sign). RPBE met it. Trends between faces are barely tested. No measured case had a halogen, a precursor or a large ligand, or was on Mo or a silicide.", "In all 26 whole reactions that were checked against tabulated enthalpies (of metal halides, carbonyls and RuO₄), all four methods put the way from the gaseous precursor to the film too far uphill, by a mean 1.6 to 1.9 eV a molecule (47% to 57% of the mean size). Their spread doesn't show this error, and how it's shared among the steps is unknown.", "That check is of clean faces. Among spectators only two values were checked, water's binding among O on Ru and CO's barrier to burning among O on Rh (with 0.44 of a layer, against the measured 0.5), and the mean absolute error was 0.18 eV (20% of the mean size) in rev-vdW-DF2, 0.33 (37%) in r²SCAN+rVV10, 0.18 (21%) in optB88-vdW and 0.27 (30%) in RPBE. These are too few for a pass.", "A lower arrangement may exist. A fragment that is no step's reactant has seldom had such a start.", "Of 161 random states and tops on covered faces, a search twice as long from another seed found one lower by over 0.1 eV for 29 (18%), by 1.12 eV at most, and only a higher one for 25. It found one for 1 of the 2 that had none.", "In 14 random cases with no spin in the narrower cells, VASP's r²SCAN+rVV10 gave the saddles' heights over their two ends within 0.008 eV of this program's on average (1.0% of their mean size), and 0.04 eV at worst."], "outcome": "On the lowest proposed path DFT couldn't converge this step's saddle, so the barrier is only an estimate, which may be too high or too low. The top is no stationary point: DFT relaxed it with its reacting coordinates held where PET-MAD's path was highest, and with springs on any other bond within the adsorbate that was about to part. Its distances from the slab were held too, as a first relaxation slid away from that point or was otherwise unsound. ", "top_above_the_reactants_eV": {"clean": {"rev-vdW-DF2": 0.11, "r²SCAN+rVV10": 0.22, "optB88-vdW": 0.1, "RPBE": 0.09}}, "in_rev-vdW-DF2": {"apart": {"IrCl(CO)3*": "Ir to 1 Al; Cl to 1 Al", "Al*": "Al to 5 Al and 3 Ir"}, "at_the_top": {"bonds_to_the_slab_Å": {"Al9–Al(l)": [2.53, 2.65, 2.77]}, "own_bonds_Å": {"Ir1–C2": 1.87, "C2–O3": 1.15, "Ir1–C4": 1.93, "C4–O5": 1.15, "Ir1–C6": 1.94, "C6–O7": 1.15, "Ir1–Cl8": 2.39, "Ir1–Al9": 2.42}, "bader_charge_e": "not given, as its basins were doubtful", "work_function_eV": {"the_layer_alone": 4.6, "with_it": 4.87}, "wavenumbers_cm-1": "12i 5 12 25 35 47 54 75 82 89 102 108 172 307 360 401 403 405 408 485 509 516 552 558 1997 2011 2059", "structure_Å": "Ir1 0.00 0.00 6.34; C2 -1.82 -0.35 6.60; O3 -2.94 -0.54 6.76; C4 -0.26 1.89 6.64; O5 -0.42 3.01 6.86; C6 0.55 -1.83 6.63; O7 0.91 -2.91 6.82; Cl8 2.28 0.53 5.84; Al9 -0.16 -0.15 3.93; Al(l) -0.42 1.82 1.99; Al(l) -1.89 -0.53 1.97; Al(l) 1.33 -0.74 1.97"}}, "notes": ["The equation's Al* is a further atom on the whole layer, which is often bound more weakly than the layer's own, and its coverage isn't the layer's. Handing the same piece to the layer's own atoms is another step, the plain splitting.", "The two faces' tops are bound in unlike ways, so their difference includes a change of path."], "doubts": ["Some of these results are doubtful; see the notes after them."], "notes_on_the_results": {"doubts": ["IrCl(CO)3* moves an atom of the slab or the layer by 1.29 Å, so it doesn't simply lie on the face as that was cut.", "In rev-vdW-DF2 3 of 4 starts of IrCl(CO)3* didn't stay as they were. The lowest of those became Ir(CO)3* + Cl*, 2.03 eV below the given state, which may be short-lived.", "On PET-MAD 79 of 112 starts of IrCl(CO)3* broke up, so it may split as it lands. Its state is only the lowest that stayed whole.", "On PET-MAD 22 of 64 starts of IrCl(CO)3* on the clean face broke up, so it may split as it lands. Its state is only the lowest that stayed whole.", "Al* moves an atom of the slab or the layer by 1.57 Å, so it doesn't simply lie on the face as that was cut."]}, "run_times": ["a search for a fragment's layers with the learned potential PET-MAD (116 atoms): 816 s on 16 vCPUs (AMD EPYC).", "anneals by molecular dynamics, and relaxations with a learned potential, and not DFT (108 atoms): 103 s on one shared H100.", "relaxations with a learned potential, and not DFT (108 atoms): 1 s on one shared H100.", "rev-vdW-DF2 relaxation of a slab in our DFT code, 4 runs (108 atoms): 67 to 76 s each on 16 vCPUs (AMD EPYC).", "rev-vdW-DF2 single point on a slab in our DFT code, with a search for lower electronic states, 4 runs (108 to 117 atoms): 66 to 1,069 s each on 16 vCPUs (AMD EPYC, Intel Xeon).", "a search for a fragment's poses with the learned potential PET-MAD (116 atoms): 1,555 s on 16 vCPUs (Intel Xeon).", "a search for a step's saddles with the learned potential PET-MAD (117 atoms): 4,844 s on 16 vCPUs (AMD EPYC).", "rev-vdW-DF2 search for a saddle and its ends in our DFT code, with the learned potential PET-MAD choosing the steps (117 atoms): 12,813 s on 16 vCPUs (AMD EPYC).", "r²SCAN+rVV10 single point on a slab in our DFT code, with a search for lower electronic states, 2 runs (108 to 117 atoms): 328 to 409 s each on 16 vCPUs (AMD EPYC).", "optB88-vdW single point on a slab in our DFT code, with a search for lower electronic states, 2 runs (108 to 117 atoms): 86 to 108 s each on 16 vCPUs (AMD EPYC).", "RPBE single point on a slab in our DFT code, with a search for lower electronic states, 2 runs (108 to 117 atoms): 89 to 123 s each on 16 vCPUs (AMD EPYC, Intel Xeon).", "rev-vdW-DF2 relaxation of a held top in our DFT code, with the learned potential PET-MAD choosing the steps (117 atoms): 320 s on 16 vCPUs (Intel Xeon).", "rev-vdW-DF2 force constants of an adsorbate by finite differences in our DFT code, 2 runs (117 atoms): 1,086 to 2,072 s each on 16 vCPUs (Intel Xeon)."]}